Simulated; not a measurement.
{"formula": "V2O5", "space_group": "P2_1/c", "property": "lattice thermal conductivity", "of": {"temperature_K": 600}, "method": {"name": "the phonons' Boltzmann equation by relaxation times, with three-phonon and isotope scattering, and wave-like tunnelling between branches, on forces from r²SCAN+rVV10", "program": "The DFT code and phono3py 4.13, with our own scripts for the force constants", "known_error": "In our tests near 300 K, some in PBEsol, crystals that were too anharmonic for this method or had imaginary modes came out at 0.3 to 4 times the measured value."}, "notes": ["An element's sites are numbered in the order in which the structure lists them.", "Wavevectors q are in the reciprocal axes of the conventional cell.", "The remaining notes are on the crystal's structure and ground state.", "In our tests on thirteen oxides of pentavalent V, the gap in r²SCAN was from 13% narrower than the measured one to 30% wider, and more often wider."], "caution": "Some of these results are doubtful; see the notes after them.", "structure": {"cell": {"a": 5.078, "b": 5.363, "c": 7.907, "beta": 114.57}, "sites": [["V", "4e", 0.2901, 0.0352, 0.219], ["O", "2a", 0, 0, 0], ["O", "4e", 0.1864, 0.5587, 0.8712], ["O", "4e", 0.4305, 0.1573, 0.7801]], "relaxed_in": "r²SCAN+rVV10", "starting_structure": "a calculated one from the Alexandria database"}, "values": {"conductivity_W_per_m_K": null}, "ground_state": {"method": "r²SCAN+rVV10", "program": "dft", "energy_above_hull_meV_per_atom": 63, "magnetic_order": "none"}, "notes_on_the_results": {"notes": ["The conductivity isn't settled, since the fitted force constants give imaginary phonons, among them one of 12i cm⁻¹ at q = (0, 1/4, 1/6) (in the Brillouin zone of P2_1/c), with 63% of its kinetic energy on O (39% on O2 and 19% on O3) and 37% on V, so the crystal may be unstable at 0 K in this method, though the error from the fit or the k-points can be as large in a soft mode.", "With the imaginary modes simply left out, phono3py gives 2.0 W/(m K) at 600 K, as a mean over directions, with principal values from 1.6 to 2.3. That is by relaxation times and tunnelling, and without four-phonon scattering. It may be far off, and counts as no value. In our test in DFT, five real crystals with modes of up to 110i cm⁻¹ came out at 0.3 to 1.9 times their measured conductivities.", "Its harmonic spectrum, by frozen waves, leaves it unsettled whether any mode is imaginary.", "The remaining notes are on the crystal's structure and ground state.", "The crystal lies 63 meV per atom above another structure of this formula, one from our own calculations in space group P4/n.", "Another structure of this formula, a measured one (COD 2020756) in space group Pmmn, lies 49 meV per atom below the crystal."]}, "run_times": {"this_property": ["Drawing of randomly displaced supercells: 2 s on 4 vCPUs (AMD EPYC).", "r²SCAN+rVV10 single point, 102 runs: from 7 s (56 atoms, 4 k-points) to 25 s (70 atoms, 2×2×2 k-mesh) on 16 vCPUs (AMD EPYC), summing to 22 min.", "r²SCAN+rVV10 single point, 2 runs (42 atoms, 6 k-points): 22 s each on 4 vCPUs (AMD EPYC).", "r²SCAN DFPT permittivity and Born charges with their ground state (14 atoms, 80 k-points, further k-points of its own for the field's response): 13 s on 16 vCPUs (AMD EPYC).", "phono3py, harmonic phonons, after a fit of force constants to given forces (14 atoms, 567 q-points): 71 s on 16 vCPUs (AMD EPYC).", "phono3py, phonon Boltzmann transport by relaxation times with three-phonon scattering, after a fit of force constants to given forces (14 atoms, 567 q-points): 4.1 min on 16 vCPUs (AMD EPYC).", "Together these used 7.4 vCPU-hours."]}}